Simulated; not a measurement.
{"formula": "Y3Ni3Zn", "space_group": "Cmcm", "property": "Bader charges", "method": {"name": "r²SCAN, with Bader's analysis of the density", "program": "our DFT code", "known_error": "In our tests on over 100 crystals, our DFT code's and VASP's mean charges of an element differed by 0.01 e in the median, and by about 0.3 e at most, in perchlorates, where our DFT code's match a calculation with all the electrons."}, "notes": ["Sites are numbered by element in the order of the structure's list, and are given only where an element's atoms differ by 0.05 e or more.", "A Bader charge is not an oxidation state: in a salt it's usually smaller, and in an alloy it also counts how the atoms share the space.", "Our own script averages the atoms' charges, and gives any maximum of the density on a bond between two like atoms of a non-metal or metalloid to those atoms.", "Electrons between the atoms, as in an electride, count as an atom's unless the density has a maximum there."], "values": {"mean_charges_e": {"Y": 1.48, "Ni": -1.3, "Zn": -0.53}, "charges_of_unlike_sites_e": {"Ni1": -1.57, "Ni2": -1.16}, "mean_basin_volumes_Å3": {"Y": 16.6, "Ni": 20.9, "Zn": 18.9}}, "structure": {"cell": {"a": 4.166, "b": 9.746, "c": 12.96}, "sites": [["Y", "4c", 0, 0.0109, 0.25], ["Y", "8f", 0, 0.2941, 0.1035], ["Ni", "4c", 0, 0.7143, 0.25], ["Ni", "8f", 0, 0.418, 0.5897], ["Zn", "4a", 0, 0, 0]], "relaxed_in": "r²SCAN", "starting_structure": "a calculated one from the Alexandria database"}, "ground_state": {"method": "r²SCAN", "program": "our DFT code", "energy_above_hull_meV_per_atom": 5, "magnetic_order": "none"}, "run_times": {"this_property": ["Our DFT code, r²SCAN single point with Bader charges (14 atoms, 384 k-points): 22 s on 16 vCPUs (AMD EPYC)."]}}